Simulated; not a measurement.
{"subject": "Segregation of Si in place of Al to the Σ9 (221)[1-10] symmetric tilt boundary of NiAl (CsCl type)", "series": ["Guests in place of Al at the Σ9 (221)[1-10] symmetric tilt boundary of NiAl (CsCl type), in which the guest changes", "Si in place of Al at the grain boundaries of NiAl (CsCl type), in which the boundary changes"], "method": "Plane-wave PAW r²SCAN, at a cutoff of 480 eV, with no spin–orbit coupling, zero-point energy or entropy. The periodic cell has 168 sites and one guest for every 0.74 nm² of the boundary, 8.6 Å from its images. Its size is fixed, and its second boundary, whose atoms are held, is 13.9 Å away. The learned potential PET-MAD proposed forms at the boundary from 54 starts. r²SCAN relaxed 6 of those forms, mostly the likeliest to be lowest. The perfect crystal, in a cell of 128 sites, was searched likewise. Throughout, the perfect crystal included, the guest replaces one Al atom. It may prefer another sort of site, which isn't compared here. A guest beside a vacancy wasn't tried, and a large one may lie lower there. Relaxations ran to 0.015 eV/Å, looser than the program's default, on 5 k-points with a Gaussian smearing of 0.25 eV. Each energy is a single point on 30 k-points, at a smearing of 0.15 eV, with a search for lower electronic states, extrapolated to no smearing. In those the program solves a few k-points and interpolates to the rest, which isn't its default, and the search's trials take a coarser mesh. The other cells' meshes are about as dense. The other methods are such single points on r²SCAN's lowest structures, scaled to their own volume of NiAl: PBEsol (360 eV, lengths × 0.9993) and RPBE (360 eV, lengths × 1.0186). Neighbours are an element's atoms up to 1.25 times as far as its nearest. A segregation energy is a form's energy less that of the guest's lowest form in the perfect crystal, so a negative one means that the boundary binds it. Whether the guest would dissolve or precipitate isn't tested.", "known_errors": "In our tests on 6 cases in conducting compounds, twice the area moved the lowest segregation energy by 0.03 eV on average (3% of the mean size, and at most 0.05 eV), and the change in the work of separation by 0.02 eV on average (2% of the mean size, and at most 0.03 eV). Harder searches on other potentials found a form over 0.05 eV lower, in the bulk or at the boundary, in 1 of 20 random cases, and on the faces in 1 of 20. The wider cells were of NiAl, RuAl and TiN, the searches were in those, ZrN and TaN, and neither had a silicide or an antisite.", "lab_check": "Too few measurements could be compared to pass or fail our segregation energies in conducting compounds. Against the only one, a loosely measured free energy in NiAl, r²SCAN bound the guest too strongly, by 438% of the measured size.", "clean_boundary": {"method": "r²SCAN", "crystal": "CsCl type", "sigma": 9, "disorientation_deg": 38.94, "energy_J_m2": 1.198, "excess_volume_A": 0.5, "roomiest_hole_radius_A": 2.11, "roomiest_hole_radius_in_the_bulk_A": 1.6, "repeat_in_coincidence_cells": 1, "found_by": "A search of 5,180 trials on interatomic potentials, ranked by the learned PET-MAD, varied the grains' slide, the boundary's number of atoms and its repeat, at the crystal's composition. r²SCAN relaxed the lowest candidates, and this is the lowest of those that ended soundly, or the simplest that ties with it. Another form lies within 3% of its energy."}, "in_the_perfect_crystal": [{"form": "in place of Al", "r²SCAN": {"site_without_the_guest": {"neighbours": "8 Ni at a mean 2.48 Å and 6 Al at a mean 2.86 Å", "Voronoi_volume_A3": 11.7}, "guest_to_neighbours_A": {"Ni": [2.4, 2.4, 2.4, 2.4, 2.4, 2.4, 2.4, 2.4], "Al": [2.89, 2.89, 2.89, 2.89, 2.89, 2.89]}, "guest_Voronoi_volume_A3": 11.0, "largest_move_of_the_host_A": 0.08, "guest_Bader_charge_e": 0.16}}], "at_the_boundary": [{"form": "in place of Al, 0.2 Å from the plane", "such_places_per_nm2": 4.06, "r²SCAN": {"site_without_the_guest": {"neighbours": "6 Ni at a mean 2.44 Å and 6 Al at a mean 2.83 Å", "Voronoi_volume_A3": 12.9}, "guest_to_neighbours_A": {"Ni": [2.26, 2.3, 2.3, 2.35, 2.51, 2.51], "Al": [2.6, 2.76, 2.82, 2.82, 2.98, 2.98]}, "guest_Voronoi_volume_A3": 12.2, "largest_move_of_the_host_A": 0.11, "guest_Bader_charge_e": -0.09, "segregation_energy_eV": -0.42}}, {"form": "in place of Al, 2.3 Å from the plane", "such_places_per_nm2": 4.06, "r²SCAN": {"site_without_the_guest": {"neighbours": "7 Ni at a mean 2.50 Å and 6 Al at a mean 2.87 Å", "Voronoi_volume_A3": 12.8}, "guest_to_neighbours_A": {"Ni": [2.29, 2.35, 2.35, 2.37, 2.44, 2.44, 2.75], "Al": [2.63, 2.71, 2.71, 2.95, 3.22, 3.22]}, "guest_Voronoi_volume_A3": 12.1, "largest_move_of_the_host_A": 0.11, "guest_Bader_charge_e": -0.11, "segregation_energy_eV": -0.3}}, {"form": "in place of Al, 2.2 Å from the plane", "such_places_per_nm2": 4.06, "r²SCAN": {"site_without_the_guest": {"neighbours": "7 Ni at a mean 2.50 Å and 6 Al at a mean 2.87 Å", "Voronoi_volume_A3": 12.9}, "guest_to_neighbours_A": {"Ni": [2.3, 2.3, 2.32, 2.36, 2.4, 2.41, 2.81], "Al": [2.75, 2.75, 2.78, 2.94, 3.12, 3.12]}, "guest_Voronoi_volume_A3": 12.1, "largest_move_of_the_host_A": 0.12, "guest_Bader_charge_e": 0.12, "segregation_energy_eV": -0.15}}, {"form": "in place of Al, 0.3 Å from the plane (the roomiest site)", "such_places_per_nm2": 4.06, "r²SCAN": {"site_without_the_guest": {"neighbours": "6 Ni at a mean 2.53 Å and 7 Al at a mean 2.96 Å", "Voronoi_volume_A3": 14.5}, "guest_to_neighbours_A": {"Ni": [2.28, 2.28, 2.37, 2.38, 2.7, 2.71], "Al": [2.69, 2.92, 2.93, 2.98, 2.99, 3.15, 3.16]}, "guest_Voronoi_volume_A3": 13.8, "largest_move_of_the_host_A": 0.12, "guest_Bader_charge_e": 0.05, "segregation_energy_eV": -0.12}}, {"form": "in place of Al, 0.3 Å from the plane", "such_places_per_nm2": 4.06, "r²SCAN": {"site_without_the_guest": {"neighbours": "6 Ni at a mean 2.53 Å and 7 Al at a mean 2.92 Å", "Voronoi_volume_A3": 14.2}, "guest_to_neighbours_A": {"Ni": [2.35, 2.35, 2.43, 2.48, 2.48, 2.5], "Al": [2.78, 2.78, 2.96, 2.96, 3.05, 3.05, 3.1]}, "guest_Voronoi_volume_A3": 13.5, "largest_move_of_the_host_A": 0.21, "guest_Bader_charge_e": 0.02, "segregation_energy_eV": -0.09}}, {"form": "in place of Al, 3.0 Å from the plane (the tightest site)", "such_places_per_nm2": 4.06, "r²SCAN": {"site_without_the_guest": {"neighbours": "9 Ni at a mean 2.57 Å and 5 Al at a mean 2.89 Å", "Voronoi_volume_A3": 12.6}, "guest_to_neighbours_A": {"Ni": [2.4, 2.41, 2.44, 2.44, 2.54, 2.55, 2.55, 2.62, 2.63], "Al": [2.73, 2.86, 2.93, 3.04, 3.05]}, "guest_Voronoi_volume_A3": 12.0, "largest_move_of_the_host_A": 0.09, "guest_Bader_charge_e": 0.05, "segregation_energy_eV": 0.08}}], "lowest_form": {"segregation_energy_eV": {"r²SCAN": -0.42, "PBEsol": -0.38, "RPBE": -0.4}, "agreement": "The methods agree on the sign. In r²SCAN, PBEsol and RPBE the boundary binds the guest. They span 0.04 eV, or 10% of the largest."}, "cohesion": {"method": "The cell is parted at a weak cut, though not the weakest, by 13 Å of vacuum, with a dipole correction, and relaxed. The change in the work of separation is the guest's energy on the faces less that in its lowest form at the boundary (Rice and Wang's measure), so a positive one strengthens it and a negative one embrittles it. This is ideal brittle parting, with no plasticity, and it matters only as far as the guest gathers there. r²SCAN relaxed 6 of the potential's forms on the faces.", "lab_check": "Too few measurements could be compared to pass or fail our changes to cohesion in conducting compounds. r²SCAN had the right sign for 0 of 2 guests that mechanical tests find to strengthen NiAl's boundaries, or for 2 of 2 with the guest left where the cut finds it. No other compound was checked.", "with_the_guest_in_its_lowest_form_on_or_just_under_either_face": {"form": "in place of Al, 0.9 Å beneath the outermost plane of a face that ends in Ni, though open to the vacuum", "r²SCAN": {"site_without_the_guest": {"neighbours": "6 Ni at a mean 2.38 Å and 5 Al at a mean 2.90 Å", "Voronoi_volume_A3": 14.6}, "guest_off_that_site_A": 0.54, "guest_to_neighbours_A": {"Ni": [2.21, 2.25, 2.25, 2.29, 2.46, 2.47], "Al": [2.55, 2.55]}, "largest_move_of_the_host_A": 1.77, "guest_Bader_charge_e": -0.03, "change_in_work_function_eV": -0.06, "segregation_energy_eV": -0.88}, "change_in_work_of_separation_eV_per_guest": {"r²SCAN": -0.46, "PBEsol": -0.36, "RPBE": -0.31}, "at_this_coverage": {"r²SCAN": {"J_m2": -0.1, "percent_of_the_clean_work": -2.5}}, "agreement": "The methods agree on the sign. In r²SCAN, PBEsol and RPBE it lowers the work of this parting, which may not be the easiest. They span 0.15 eV, or 33% of the largest."}, "with_the_guest_left_where_that_cut_finds_it": "That cut misses the guest, which stays 1.2 Å under a face."}, "structure": {"about": "The lowest form at the boundary, relaxed in r²SCAN, in Å, from the guest outwards. The boundary is normal to z.", "cell": [[6.075, 6.075, 0.0], [-6.075, 6.075, 0.0], [0.0, 0.0, 27.729]], "atoms": "Si 0.00 0.00 0.00; Ni 0.00 -1.77 1.42; Ni 1.95 0.36 -1.15; Ni -1.95 0.36 -1.15; Ni 0.00 1.98 -1.26; Ni -2.00 -0.13 1.51; Ni 2.00 -0.13 1.51; Al 0.00 0.83 2.47; Al 0.00 -0.25 -2.75; Al 2.01 -1.98 -0.11; Al -2.01 -1.98 -0.11; Al -2.05 2.10 0.51; Al 2.05 2.10 0.51; Al 0.00 -3.04 -2.04; Ni -2.04 -1.70 -2.58; Ni 2.04 -1.70 -2.58; Al 0.00 -4.00 0.49; Ni 0.00 -1.28 3.82; Al -4.04 -0.03 -0.05; Al 4.04 -0.03 -0.05; Al 0.00 4.11 -0.07; Ni -2.03 1.00 -3.50; Ni 2.03 1.00 -3.50; Ni -2.03 2.18 2.93; Ni 2.03 2.18 2.93; Al -2.01 3.06 -2.03; Al 2.01 3.06 -2.03; Al -2.02 -2.43 2.93; Al 2.02 -2.43 2.93; Al 0.00 2.36 -3.86; Al -2.02 0.12 4.19; Ni -4.03 -1.79 1.49; Ni 4.03 -1.79 1.49; Al 2.02 0.12 4.19; Al 0.00 3.65 2.94; Ni 4.03 1.98 -1.36; Ni -4.03 1.98 -1.36; Al -4.04 0.79 2.47; Al 4.04 0.79 2.47; Ni 0.00 -3.89 2.91; Ni 0.00 -2.27 -4.36; Al -4.05 -0.23 -2.78; Al 4.05 -0.23 -2.78; Ni 0.00 1.56 4.73; Ni 0.00 4.37 -2.56; Ni 0.00 0.38 -5.29; Al -2.03 -0.96 -4.88; Al 2.03 -0.96 -4.88; Al -2.03 -3.70 -3.89; Al 2.03 -3.70 -3.89; Ni -4.05 -1.28 3.86; Ni 4.06 -1.28 3.86; Ni 0.00 -5.69 -1.20; Ni -2.02 3.79 -4.36; Ni 2.02 3.79 -4.36; Al 0.00 -3.22 5.22; Ni 0.00 5.94 1.54; Ni 0.00 -5.05 -3.52; Al 0.00 -0.51 6.14; Ni -2.02 -1.86 5.62; Ni 2.03 -1.86 5.62; Al -2.02 2.85 5.23; Al 2.03 2.85 5.23; Al -2.02 1.74 -5.82; Al 2.03 1.74 -5.82; Ni -4.05 1.57 4.72; Ni 4.05 1.57 4.72; Ni -4.05 0.39 -5.31; Ni 4.05 0.39 -5.31; Al 0.00 -1.64 -6.75; Ni -2.02 0.83 6.60; Ni 2.02 0.83 6.60; Ni 0.00 3.08 -6.25; Ni 0.00 4.21 5.63; Al 0.00 5.11 -4.87; Ni -2.03 -2.99 -6.27; Ni 2.03 -2.99 -6.27; Al 0.00 -4.32 -5.83; Al 0.00 -5.95 4.20; Al -4.05 -0.50 6.15; Al 4.05 -0.50 6.15; Al 0.00 2.18 7.11; Ni -2.02 -0.28 -7.25; Ni 2.03 -0.28 -7.25; Al 0.00 1.05 -7.70; Ni 0.00 -2.54 7.59; Al -4.05 -1.64 -6.75; Al 4.05 -1.64 -6.75; Al -2.02 -3.89 7.10; Al 2.03 -3.89 7.10; Al -2.02 -1.21 8.03; Al 2.03 -1.21 8.03; Ni 0.00 -5.24 6.60; Ni 0.00 0.15 8.55; Ni -2.02 3.54 7.59; Ni 2.02 3.54 7.59; Al -4.05 1.05 -7.71; Al 4.05 1.05 -7.71; Ni -2.02 2.41 -8.22; Ni 2.03 2.41 -8.22; Ni 0.00 -3.66 -8.23; Al -2.02 -2.30 -8.63; Al 2.03 -2.30 -8.63; Ni 0.00 -1.01 -9.13; Ni 0.00 5.79 -7.25; Al -2.02 1.50 8.98; Al 2.03 1.50 8.98; Al 0.00 4.87 8.03; Al 0.00 3.77 -8.62; Ni -4.05 0.15 8.56; Ni 4.05 0.15 8.56; Al -2.02 0.44 -9.66; Al 2.03 0.44 -9.66; Ni 0.00 2.81 9.50; Ni -4.05 -1.01 -9.13; Ni 4.05 -1.01 -9.13; Al 0.00 -4.57 8.98; Al 0.00 -1.85 9.97; Ni 0.00 1.84 -10.00; Ni -2.02 -3.26 9.50; Ni 2.03 -3.26 9.50; Ni -2.02 -0.49 10.35; Ni 2.02 -0.49 10.35; Al -4.05 -1.85 9.97; Al 4.05 -1.85 9.97; Ni -4.05 1.84 -10.01; Ni 4.05 1.84 -10.01; Al 0.00 0.77 11.08; Al 0.00 -5.64 -9.66; Ni -2.02 -1.62 -10.93; Ni 2.03 -1.61 -10.93; Al 0.00 -3.08 -10.92; Al 0.00 -0.23 -11.38; Al -2.02 2.99 -10.92; Al 2.03 2.99 -10.92; Ni -2.02 2.23 11.29; Ni 2.02 2.23 11.29; Ni 0.00 5.59 10.35; Ni 0.00 4.46 -10.93; Al -4.05 0.77 11.08; Al 4.05 0.77 11.08; Ni 0.00 -3.84 11.29; Al -4.05 -0.24 -11.39; Al 4.05 -0.24 -11.39; Al -2.02 -2.53 11.84; Al 2.03 -2.53 11.84; Al 0.00 3.55 11.84; Ni -2.02 0.70 -12.32; Ni 2.03 0.70 -12.32; Ni 0.00 -1.45 12.50; Ni 0.00 2.37 -12.39; Ni -2.02 0.15 12.67; Ni 2.03 0.15 12.67; Ni -2.02 -3.71 -12.39; Ni 2.03 -3.71 -12.39; Ni -4.05 -1.45 12.50; Ni 4.05 -1.45 12.50; Ni 0.00 -5.37 -12.32; Al -2.02 -1.52 -13.36; Al 2.03 -1.52 -13.36; Al 0.00 0.59 13.82; Ni 0.00 -5.92 12.67; Al 0.00 4.55 -13.36; Al -2.02 2.53 13.78; Al 2.03 2.53 13.78; Al 0.00 -3.55 13.78; Al -4.05 0.59 13.82; Al 4.05 0.59 13.82"}, "run_times": ["relaxations with the learned potential PET-MAD, which propose the guest's sites, 3 runs (128 to 168 atoms): 57 to 160 s each on 16 vCPUs (AMD EPYC, Intel Xeon).", "r²SCAN relaxation, 10 runs (128 to 168 atoms): 86 to 239 s each on 8 vCPUs (AMD EPYC).", "r²SCAN single point, with a search for lower electronic states, in the DFT code (128 atoms): 30 s on one H200.", "r²SCAN single point, with a search for lower electronic states, in the DFT code, 9 runs (128 to 168 atoms): 253 to 2,382 s each on 16 vCPUs (AMD EPYC, AMD EPYC 9755, Intel Xeon, Intel Xeon 6975P-C).", "PBEsol stresses of the perfect crystal, for its lattice, in the DFT code (2 atoms): 5 s on 16 vCPUs (AMD EPYC).", "PBEsol single point, with a search for lower electronic states, in the DFT code, 2 runs (128 to 168 atoms): 19 to 28 s each on one H100.", "PBEsol single point, with a search for lower electronic states, in the DFT code, 3 runs (128 to 168 atoms): 56 to 577 s each on 16 vCPUs (AMD EPYC).", "RPBE stresses of the perfect crystal, for its lattice, in the DFT code (2 atoms): 7 s on 16 vCPUs (AMD EPYC).", "RPBE single point, with a search for lower electronic states, in the DFT code, 2 runs (128 to 168 atoms): 24 s each on one H200.", "RPBE single point, with a search for lower electronic states, in the DFT code, 3 runs (128 to 168 atoms): 88 to 851 s each on 16 vCPUs (AMD EPYC, Intel Xeon).", "PBEsol single point, with a search for lower electronic states, in the DFT code, 2 runs (168 atoms): 20 to 27 s each on one H200.", "r²SCAN relaxation (168 atoms): 17 s on one H200.", "r²SCAN relaxation, 5 runs (168 atoms): 162 to 594 s each on 16 vCPUs (AMD EPYC, Intel Xeon).", "r²SCAN relaxation, 2 runs (168 atoms): 13 s each on one H100.", "r²SCAN single point, with a search for lower electronic states, in the DFT code, 2 runs (168 atoms): 75 to 122 s each on one H100.", "RPBE single point, with a search for lower electronic states, in the DFT code, 2 runs (168 atoms): 28 to 31 s each on one H100."]}